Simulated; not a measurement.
{"formula": "RbMn(NO2)3", "space_group": "R3", "property": "band gap", "method": {"name": "HSE06, without phonons or spin–orbit coupling", "program": "dft", "known_error": "In our tests on eight chalcogenides of divalent manganese, HSE06 missed the measured gap by 0.3 eV on average, and was about 1 eV too narrow in the one oxide."}, "notes": ["Whether the gap is direct is judged in the zone of the magnetic cell, which is twice as large as the crystal's primitive cell and folds its bands.", "The nitrite ion also absorbs light near 3.5 eV, by an excitation within the ion, which a band gap leaves out (in water at 354 nm: Holliman et al., 2017, Sci. Rep. 7, 11105).", "Excitations within a partly filled d shell can absorb light far below this gap.", "The remaining notes are on the crystal's structure and ground state.", "r²SCAN+U can choose the wrong magnetic order, or give one to a crystal that really has none."], "structure": {"cell": {"a": 7.45, "c": 8.95}, "sites": [["Rb", "3a", 0, 0, 0], ["Mn", "3a", 0, 0, 0.4613], ["N", "9b", 0.1782, 0.3908, 0.3035], ["O", "9b", 0.1037, 0.4413, 0.9528], ["O", "9b", 0.1039, 0.7186, 0.4102]], "relaxed_in": "r²SCAN+U (U = 1.7 eV on Mn)", "starting_structure": "a calculated one from the Open Quantum Materials Database"}, "values": {"band_gap_eV": 3.91, "gap_type": "indirect", "least_direct_gap_eV": 3.99, "sizes_of_the_largest_moments_within_atomic_spheres_μB": {"Mn": 4.39}}, "ground_state": {"method": "r²SCAN+U", "program": "dft", "energy_above_hull_meV_per_atom": 190, "band_gap_eV": 2.51, "magnetic_order": "antiferromagnetic"}, "run_times": {"this_property": ["HSE06 single point with band energies (22 atoms, 3×3×3 k-mesh, bands at 4 k-points, spin-polarised): 68 s on 16 vCPUs (Intel Xeon)."]}}